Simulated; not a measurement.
{"formula": "Y2CoAl3", "space_group": "R-3m", "property": "magnetic ordering temperature, exchange couplings and magnons", "method": {"name": "r²SCAN linear response, with a classical Monte Carlo", "program": "The DFT code and UppASD 6.0.2"}, "notes": ["The spins are turned slightly, with all the electrons free to relax, and the energy is mapped on E = −Σ J e·e over pairs of unit vectors, so a positive J favours parallel spins.", "The model leaves out anisotropy, which can hold a collinear order against a small gain.", "The Curie–Weiss temperature is much rougher than an ordering temperature, and can have the wrong sign where couplings compete.", "A coupling's neighbours are the number of such pairs that an atom of its first site has, on average.", "The remaining notes are on the crystal's structure and ground state.", "r²SCAN puts the magnetic metals Cr, Fe and Co too low in energy beside many of their compounds, so one that has been made can seem unstable, most of all where that element is among its competing phases.", "r²SCAN can give a metal moments that are too large, or that the real one lacks, and can choose the wrong order."], "caution": "Some of these results are doubtful; see the notes after them.", "structure": {"cell": {"a": 5.476, "c": 13.165}, "sites": [["Y", "6c", 0, 0, 0.3747], ["Co", "3a", 0, 0, 0], ["Al", "9d", 0.5, 0, 0.5]], "relaxed_in": "r²SCAN", "starting_structure": "a calculated one from the Alexandria database"}, "values": {"neel_temperature_K": null, "mean_field_temperature_K": null, "curie_weiss_temperature_K": 32, "model_keeps_the_order": false, "magnon_bandwidth_meV": null, "mean_spins_with_what_they_induce_μB": {"Co": 1.05}, "chief_couplings": [{"pair": "Co–Co", "distance_Å": 5.41, "neighbours": 4, "spins": "parallel", "J_meV": 10.5}, {"pair": "Co–Co", "distance_Å": 5.41, "neighbours": 2, "spins": "opposed", "J_meV": 4.4}, {"pair": "Co–Co", "distance_Å": 5.48, "neighbours": 4, "spins": "opposed", "J_meV": -6.5}, {"pair": "Co–Co", "distance_Å": 5.48, "neighbours": 2, "spins": "parallel", "J_meV": -2.0}, {"pair": "Co–Co", "distance_Å": 7.7, "neighbours": 4, "spins": "opposed", "J_meV": -1.7}, {"pair": "Co–Co", "distance_Å": 7.7, "neighbours": 2, "spins": "opposed", "J_meV": -1.0}, {"pair": "Co–Co", "distance_Å": 9.33, "neighbours": 4, "spins": "opposed", "J_meV": -2.3}, {"pair": "Co–Co", "distance_Å": 9.33, "neighbours": 2, "spins": "parallel", "J_meV": -1.0}, {"pair": "Co–Co", "distance_Å": 9.45, "neighbours": 8, "spins": "half opposed", "J_meV": 1.1}, {"pair": "Co–Co", "distance_Å": 9.45, "neighbours": 4, "spins": "parallel", "J_meV": 0.7}, {"pair": "Co–Co", "distance_Å": 9.49, "neighbours": 4, "spins": "opposed", "J_meV": 0.9}, {"pair": "Co–Co", "distance_Å": 9.49, "neighbours": 2, "spins": "parallel", "J_meV": 0.1}, {"pair": "Co–Co", "distance_Å": 10.95, "neighbours": 4, "spins": "parallel", "J_meV": -1.1}, {"pair": "Co–Co", "distance_Å": 10.95, "neighbours": 2, "spins": "parallel", "J_meV": 0.2}]}, "ground_state": {"method": "r²SCAN", "program": "dft", "energy_above_hull_meV_per_atom": 32, "magnetic_order": "antiferromagnetic"}, "notes_on_the_results": {"notes": ["In this calculation it is a metal.", "All of one atom's couplings add up to: Co +59.9 meV. In such a sum each counts as positive where it favours this order. The model fades them out between 12 and 24 Å, and each sum is of the faded ones, though the chief couplings are given whole. Pairs that the crystal's symmetry relates have different couplings in this order, which no Heisenberg model on a rigid lattice would give. The couplings are therefore averaged, and then add up to: Co +34.1 meV. In the model, parallel spins lie 13 meV per spin above this order, with the structure held.", "Cooled in UppASD, the model ends in a spiral or canted state, 0.17 meV per spin below this order. That gain is 1.0% of the cooled state's energy. In that state the Co–Co pairs at 5.41 Å that are opposed in this order have a mean cosine of +1.00, and the Co–Co pairs at 5.41 Å that are parallel in this order have a mean cosine of +0.06. That is for the averaged couplings. With those that were calculated, a small turn lowers this order's energy.", "In a classical Monte Carlo (UppASD) the cooled state orders at 57 K, against 133 K in mean field. Since that state isn't the collinear order that was calculated, neither of its temperatures is given as a value. Couplings from small turns may not hold so far from the calculated order, so they suggest only that turning some spins would lower it. Moments this small change their size as they turn, which the model leaves out, so the temperatures may be wrong by a factor of two or more.", "The response is on a k-mesh of 405 points, with a smearing of 0.1 eV.", "A metal's distant couplings converge slowly. In our test on 142 metals of up to 16 atoms, by the force theorem, a k-mesh 1.5 times as fine, with the couplings faded out by 36 Å, changed the mean-field temperature by a median 1%. It changed those stiffnesses and magnon speeds that we would give as values by a median 3%, and one in ten by over 14%, and it reversed the order's stability against small turns in 9 of the metals.", "The remaining notes are on the crystal's structure and ground state.", "Another structure of this formula, one built by analogy with a form of Er₂CoAl₃, in space group P6_3/mmc, lies 19 meV per atom below the crystal."]}, "run_times": {"this_property": ["r²SCAN single point (12 atoms, 64 k-points, spin-polarised, light settings): 18 s on 4 vCPUs (Intel Xeon).", "r²SCAN single point with exchange couplings (12 atoms, 405 k-points, spin-polarised): 3.4 min on 16 vCPUs (Intel Xeon).", "UppASD, classical Heisenberg Monte Carlo temperature scan with the model's ground state (2 spins and 530 couplings per cell, supercells of some thousands of spins): 4.0 min on 2 vCPUs (AMD EPYC).", "Together these used 63 vCPU-minutes."]}}